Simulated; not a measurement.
{"formula": "Mg7Zr", "space_group": "I4/mmm", "property": "surface energy and work function", "of": {"face": "(0 0 1)", "terminations": ["Mg, with Mg at 0.22 Å beneath it as cut", "2 Mg, with MgZr at 2.15 Å beneath it as cut"]}, "method": {"name": "r²SCAN on a slab", "program": "dft", "known_error": "In our r²SCAN tests on four faces of Fe and Ni, work functions were 0.25 to 1.0 eV too low, and Fe's mean surface energy matched measurement; other magnets' are untested."}, "notes": ["The slab was started in the crystal's magnetic order, and no other was tried at the face.", "The surface stress is rough: in our test on one face of a metal, it went from 0.8 to 1.9 N/m with the mesh and the thickness.", "The moments are sizes, for each element's outermost atoms, however deep those lie. Each is within a sphere whose radius is about 0.4 of its atom's shortest bond, so a change in that bond at the face changes the value by that alone.", "The cut breaks 39.0 Mg–Mg (3.08 to 3.23 Å) bonds per nm², for the two new faces together.", "The slab's two sides differ, so its energy and stress are their means, and any pair of numbers is in the order of the terminations.", "The slab is bare and stoichiometric. A learned potential (PET-OMat) chose its cut and starting positions, from which r²SCAN relaxed it, with its middle held. A reconstruction may have been missed, and no other thickness was tried."], "caution": "The crystal's structure or ground state is in some doubt; see the notes after the results.", "structure": {"cell": {"a": 4.528, "c": 17.384}, "sites": [["Mg", "2a", 0, 0, 0], ["Mg", "4e", 0, 0, 0.2562], ["Mg", "8g", 0, 0.5, 0.1239], ["Zr", "2b", 0, 0, 0.5]], "relaxed_in": "r²SCAN", "starting_structure": "a calculated one from the Alexandria database", "slab": {"atoms": 32, "thickness_A": 17.4, "surface_cell": {"a": 4.52, "b": 9.06, "gamma": 90.0}}}, "values": {"mean_surface_energy_J_per_m2": 0.77, "work_function_eV": [3.48, 3.05], "mean_tensile_surface_stress_averaged_over_directions_N_per_m": 0.2, "outer_atoms_move_out_from_slab_middle_A": [{"Mg": -0.11}, {"Mg": -0.09}], "moment_within_spheres_of_topmost_atoms_μB": [{"Zr": 0.36}, {"Zr": 0.65}], "their_moment_within_spheres_in_the_crystal_μB": [{"Zr": 0.42}, {"Zr": 0.42}]}, "ground_state": {"method": "r²SCAN", "program": "dft", "energy_above_hull_meV_per_atom": 17, "magnetic_order": "antiferromagnetic"}, "notes_on_the_results": {"notes": ["The remaining notes are on the crystal's structure and ground state.", "Learned potentials relaxed some other structures of this formula and put them higher, and DFT didn't calculate them, so one may still be lower.", "Only some starts reach its moments, and DFT often gives such a metal moments that the real one lacks, so this one's may not be real."]}, "run_times": {"this_property": ["The learned potential PET-OMat, first guess at the structure, which DFT may not use (16 atoms): 30 s on 4 vCPUs (AMD EPYC).", "The learned potential PET-OMat, screening and relaxations of candidate slabs, 4 runs: from 51 s (at most 96 atoms, 1 face) to 2.7 min (at most 96 atoms, 12 faces) on 16 vCPUs, summing to 6.6 min.", "r²SCAN relaxation in a fixed cell, 5 runs (spin-polarised, cell with vacuum): from 1.8 min (32 atoms, 32 k-points, 3 steps) to 4.6 min (32 atoms, 32 k-points, 4 steps) on 16 vCPUs, summing to 17 min.", "r²SCAN single point, 10 runs (spin-polarised): from 57 s (16 atoms, 576 k-points) to 8.4 min (64 atoms, 36 k-points, cell with vacuum) on 16 vCPUs, summing to 32 min.", "Together these used 15 vCPU-hours.", "These runs were for 5 cuts of its faces together."]}}